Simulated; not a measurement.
{"formula": "PbYInCl6", "space_group": "P-31c", "property": "refractive index and optical absorption", "method": {"name": "r²SCAN with spin–orbit coupling, by independent particles, with the shift that would give HSE06's gap without the coupling, and without excitons, local fields or phonons", "program": "dft", "known_error": "In our tests it missed 15 measured gaps of compounds of Tl, Pb or Bi by 0.4 eV on average, mostly too low, and eight refractive indices were 4% too high."}, "notes": ["Each transition is smeared by 0.1 eV, which limits how well an onset is placed.", "In our tests on five halides of Tl or Pb, HSE06's gap with the coupling was 0.4 to 1.0 eV narrower than the measured one.", "The remaining notes are on the crystal's structure and ground state.", "The gap of a halide in r²SCAN+rVV10 is typically 25 to 35% too narrow, by our tests.", "With spin–orbit coupling a gap in r²SCAN+rVV10 is usually too narrow, so it needn't be nearer the real one than the gap without."], "values": {"refractive_index_at_long_wavelengths": 1.92, "electronic_permittivity": 3.68, "refractive_index_at_589_nm": 1.99, "refractive_index_at_589_nm_by_polarisation": {"across c": 2.01, "along c": 1.95}, "birefringence_at_long_wavelengths": 0.053, "birefringence_at_589_nm": 0.058, "abbe_number": 17, "onset_of_direct_absorption_at_1_per_μm_eV": 3.63, "onset_above_band_gap_eV": 0.05, "onset_of_direct_absorption_at_10_per_μm_eV": 3.76, "direct_absorption_at_589_nm_per_μm": 0, "efficiency_of_an_ideal_solar_cell_0.5_μm_thick_by_direct_absorption_percent": 0.8}, "structure": {"cell": {"a": 7.281, "c": 12.566}, "sites": [["Pb", "2c", "1/3", "2/3", 0.25], ["Y", "2d", "2/3", "1/3", 0.25], ["In", "2b", 0, 0, 0], ["Cl", "12i", 0.0253, 0.3807, 0.6294]], "relaxed_in": "r²SCAN+rVV10", "starting_structure": "a calculated one from the Alexandria database"}, "ground_state": {"method": "r²SCAN+rVV10", "program": "dft", "energy_above_hull_meV_per_atom": 55, "magnetic_order": "none"}, "notes_on_the_results": {"notes": ["Every transition is moved up by 0.51 eV, which without the coupling would make the least direct gap 4.32 eV, as in HSE06. The coupling narrows r²SCAN's least direct gap by 0.69 eV, to 3.12 eV, which the shift makes 3.63 eV. It narrows r²SCAN's band gap by 0.74 eV, and the same change turns the 4.32 eV in HSE06 into 3.58 eV.", "All polarisations reach 1 per μm together, at 3.63 eV.", "Up to 11 eV, the mean ε₂, smoothed by 0.1 eV, has 5 peaks, of which the lowest in energy and the most prominent are 1.2 at 3.8 eV, 6.1 at 4.8 eV, 5.2 at 5.9 eV and 4.7 at 7.1 eV.", "Without the coupling, by the same functional and shift, absorption would reach 1 per μm at 4.33 eV, which is 0.01 eV above its band gap of 4.32 eV; the spread between polarisations would be 0.09 eV; the index at 589 nm would be 1.96; the Abbe number would be 19.7; a film's efficiency would be 0.0%."]}, "run_times": {"this_property": ["r²SCAN single point, 2 runs (18 atoms): 16 s (32 k-points) and 20 s (75 k-points) on 4 vCPUs (Intel Xeon).", "r²SCAN single point with band energies (18 atoms, 32 k-points, bands at 24 k-points): 10 s on 16 vCPUs (Intel Xeon).", "r²SCAN single point with band energies (18 atoms, 32 k-points, bands at 3 k-points): 17 s on 4 vCPUs (Intel Xeon).", "HSE06 single point with band energies (18 atoms, 12 k-points, bands at 5 k-points): 30 s on 16 vCPUs (AMD EPYC).", "r²SCAN+SOC single point with band energies (18 atoms, 32 k-points, with a search for the band edges over many further k-points): 16 s on 16 vCPUs (AMD EPYC).", "r²SCAN+SOC single point with independent-particle optics (18 atoms, 48 k-points, 1,296-point k-mesh for the optics, 380 bands): 8.2 min on 16 vCPUs (AMD EPYC).", "r²SCAN single point with independent-particle optics (18 atoms, 48 k-points, 1,296-point k-mesh for the optics, 190 bands): 42 s on 16 vCPUs (AMD EPYC).", "r²SCAN single point with independent-particle optics (18 atoms, 48 k-points, 190 bands, k·p interpolation between the k-points): 97 s on 4 vCPUs (Intel Xeon).", "Together these used 2.8 vCPU-hours."]}}